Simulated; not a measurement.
{"property": "core-level binding energies and their shifts (XPS)", "surface": "amorphous HfO₂ with 6.7 F per nm²", "species": "EtOH (ethanol), adsorbed whole. Its O is bonded to 1 Hf of the surface. It donates 1 hydrogen bond. Within the slab 1 Hf–F bond opened.", "structure_from": "r²SCAN+rVV10 in our DFT code relaxed it, after a search with a learned potential. It's the lowest structure found in which the adsorbate stays whole, and its reactions, which may lead lower, weren't searched for. In that functional it lies at -1.61 eV from the clean slab and the free adsorbate.", "series": ["Core levels after adsorption of water and the alcohols, ROH, on amorphous HfO₂ with 6.7 F per nm², changing the group R", "Core levels after adsorption of ethyl compounds, EtX, on amorphous HfO₂ with 6.7 F per nm², changing the head group X", "Core levels after adsorption of EtOH on amorphous HfO₂, changing how the surface is ended"], "slab": "The slab was cut from a glass that the learned potential PET-MAD-S 1.6 quenched from the melt, and that r²SCAN+rVV10 relaxed to zero stress. Its lower part is held, and carries three split water molecules. That potential placed the water, and annealed the slab, and r²SCAN+rVV10 then chose among several forms. The top's F atoms took the places of the hydroxyls from four split water molecules. Here its cell has 56 O, 28 Hf, 8 F, 12 H and 2 C in all, on 1.19 nm², which makes 0.84 of the added species per nm². This is one patch of 1.2 nm² of one glass, whose sites differ from each other and from other patches'. The clean face is metastable, as a rearranged form of a slab of 97 atoms lies about 0.3 eV lower in r²SCAN+rVV10.", "definition": "A binding energy is the energy that takes one electron out of that atom's core shell, with the other electrons relaxed and the nuclei held, as in the main line of an X-ray photoelectron spectrum (XPS). It counts from the clean face's vacuum level, with the substrate's own lines held where they are on the clean face, as spectra are aligned in practice. A measured spectrum counts from the sample's Fermi level, and so lies several eV lower, so it's the distances between the lines here, the substrate's included, that compare with one. A shift is this line less the other, so that a positive one is a higher binding energy. Its initial-state part is the change in the depth of the shell's Kohn–Sham level without a hole, and its final-state part is the rest, which is negative where the hole is better screened. Satellites, multiplets and vibrations are left out.", "method": "Plane-wave PAW DFT in VASP 6.6.1, in r²SCAN, HSE06 and PBEsol, all on that one structure, with a cutoff of 450 eV, real-space projectors, Gaussian smearing of 0.05 eV, the Γ point, and the Coulomb kernel cut off across the vacuum. The PAW files are O, Hf_sv_GW, F, H and C. Each energy is the difference of two self-consistent total energies, with and without the hole (ΔSCF). The hole is spherical and has no spin, and the rest of the core is frozen. The runs have no spin. The electron leaves the slab. Our own classical correction turns the thin slab, with a hole in every cell, into a thick solid with one hole. It treats the hole as a charge in a layered dielectric (after Komsa and Pasquarello, Phys. Rev. Lett. 110, 095505, 2013), whose permittivity is the slab's own answer to a field in r²SCAN. With a hole the bands' fillings are held, with few or no empty bands, so VASP's warnings of too few bands and of their order are expected. The energy is minimised until a step gains under 3 meV, or for at most 16 steps (twice, if those still gain over 30), in PBEsol from the ground state's orbitals, and then in each other functional from the last one's. That aims at the state which grows out of the ground state, though where the hole pulls an empty level down, electrons can drift into it. Charges are Bader's, from critic2, and count the hole's own. They're only a rough guide to a shift, since a hole makes its atom's basin swell, and the border between two atoms of one element moves easily. So a species' gain of Bader electrons overstates what the hole draws from the slab, most of all where its atom is bonded to the surface. A bond here is a distance within about 0.4 Å of the sum of two covalent radii.", "scale": "The calculation gives only differences, so each functional is made to match one measured line of each element, which no shift depends on: O 1s at 539.9 eV in H2O gas (as given by Ozaki et al., 2016); C 1s at 290.84 eV in CH4 gas (as given by Wang and Chong, 2025); Hf 4f7/2 at 14.2 eV from the Fermi level in hafnium (as given by the X-Ray Data Booklet), with HSE06 made to match r²SCAN on HfCl4 gas instead; F 1s at 694.31 eV in HF gas (as given by Beach, 1985). ", "known_errors": "Our lab check was on OH, water and small molecules on oxides, half of them on TiO₂. r²SCAN missed 14 measured shifts between two lines of one element in one sample by 0.30 eV on average, or 11% of their mean size (HSE06 by 0.31 eV and PBEsol by 0.29 eV), and by 1.1 at most, and had the right sign in 14 of the 14 of 0.2 eV or more. It missed 4 distances between lines of unlike elements by 0.34 eV on average, or 0.16% (HSE06 by 0.26 eV and PBEsol by 0.53 eV), and by 0.5 at most. That met our own marks. It had no case like this one, with such a species on this sort of substrate, so these values' errors may be larger. A transition metal's own line in a compound is less sure: r²SCAN missed 6 measured shifts of Ti, Cr, Fe and Co between gases by 0.45 eV on average, or 18% (HSE06 by 0.30 eV). The scale of Hf is set in a metallic crystal, and carries over to other materials less well. On such scales r²SCAN's binding energies of gases were off from measurements by -0.1 to +0.1 eV for Sn, -1.2 to -0.3 eV for Ti, -1.1 to -0.3 eV for Cr, +0.3 to +0.4 eV for Fe and +0.2 to +0.9 eV for Co (at most 0.3%), and no other element was tested. A distance between such a line and another element's has that error too, and shifts between like compounds should be surer. On the molecules by which we chose the PAW files, r²SCAN's shifts differed on average from those of all-electron PySCF, whose whole core relaxes, by 0.03 eV for O (2%; 8 molecules; 0.05 eV in the final-state part alone), 0.05 eV for C (1%; 10 molecules; 0.03 eV in the final-state part alone), 0.04 eV for Hf (2%; 3 molecules; 0.25 eV in the final-state part alone) and 0.03 eV for F (3%; 8 molecules; 0.01 eV in the final-state part alone). In tests on a few insulators and semiconductors, a line moved by 0.03 eV on average and 0.16 at most with the holes twice as far apart, at the same coverage (21 holes, in PBEsol); by 0.03 eV on average and 0.10 at most with a thicker slab (9 holes, in PBEsol); by 0.01 eV on average and 0.08 at most with a finer k-mesh (15 holes, in PBEsol); by 0.03 eV on average and 0.13 at most with a cutoff of 600 eV and exact projectors (9 holes, in r²SCAN). Between our thin slabs of one compound, the distance of the substrate's own lines from each other varies by up to about 0.4 eV (0.7 in SrTiO₃). No shift of a surface species from a free molecule was checked against measurements, and such a one also has the error of the face's vacuum level. The lines are for this coverage, and include the field of the species in the other cells. In three PBEsol tests outside metals, a quarter of the coverage moved a line by 0.14 to 0.37 eV, or 14 to 27% of the species' change to the vacuum level. A line also depends on its structure: bonds 0.02 Å shorter moved one molecule's Hf 4f by 0.22 eV.", "substrate": {"about": "Its own lines are of a hole on one atom near the clean slab's middle, which is only 7 Å under its outermost atoms, moved by their initial-state shifts to the mean of that element's atoms there.", "binding_energy_eV": {"Hf 4f7/2": {"r²SCAN": 21.88, "HSE06": 21.89, "PBEsol": 21.55}, "O 1s": {"r²SCAN": 535.63, "HSE06": 535.63, "PBEsol": 535.78}}, "standard_deviation_of_those_atoms'_levels_in_r²SCAN_eV": {"Hf": 0.26, "O": 0.31}, "electronic_permittivity_in_the_slab's_middle_in_r²SCAN": 4.3, "change_of_the_vacuum_level_from_the_clean_face's_in_r²SCAN_eV": -0.6}, "lines": [{"line": "O 1s", "atom": "O1", "which_is": "O in EtOH, bonded to H and C, and to Hf of the surface", "atoms_like_it_with_itself": 1, "bond_lengths_ang": {"H": [0.98], "C": [1.45], "surface Hf": [2.2]}, "hydrogen_bonds": ["donated to F, 1.65 Å from the H"], "height_over_the_clean_face's_outermost_heavy_atom_ang": -0.7, "binding_energy_eV": {"r²SCAN": 539.25, "HSE06": 539.28, "PBEsol": 539.24}, "shifts": [{"from": "the substrate's own line", "eV": {"r²SCAN": 3.62, "HSE06": 3.65, "PBEsol": 3.46}, "initial-state_part_in_r²SCAN_eV": 1.98, "final-state_part_in_r²SCAN_eV": 1.64}, {"from": "free EtOH's O bonded to H and C", "eV": {"r²SCAN": 0.48, "HSE06": 0.51, "PBEsol": 0.41}, "initial-state_part_in_r²SCAN_eV": 2.2, "final-state_part_in_r²SCAN_eV": -1.72}], "in_r²SCAN": {"bader_charge_without_and_with_the_hole_e": [-1.24, -0.74], "species'_gain_of_bader_electrons_with_the_hole": 0.16, "correction_for_the_hole's_images_already_included_eV": 2.84}}, {"line": "C 1s", "atom": "C2", "which_is": "C in EtOH, bonded to 2 H, O and C", "atoms_like_it_with_itself": 1, "bond_lengths_ang": {"H": [1.09, 1.09], "O": [1.45], "C": [1.51]}, "height_over_the_clean_face's_outermost_heavy_atom_ang": 0.5, "binding_energy_eV": {"r²SCAN": 292.56, "HSE06": 292.64, "PBEsol": 292.5}, "shifts": [{"from": "free EtOH's C bonded to 2 H, O and C", "eV": {"r²SCAN": 0.22, "HSE06": 0.26, "PBEsol": 0.15}, "initial-state_part_in_r²SCAN_eV": 1.32, "final-state_part_in_r²SCAN_eV": -1.1}], "in_r²SCAN": {"bader_charge_without_and_with_the_hole_e": [0.5, -0.57], "species'_gain_of_bader_electrons_with_the_hole": 0.11, "correction_for_the_hole's_images_already_included_eV": 3.02}}, {"line": "C 1s", "atom": "C3", "which_is": "C in EtOH, bonded to 3 H and C", "atoms_like_it_with_itself": 1, "bond_lengths_ang": {"H": [1.09, 1.09, 1.09], "C": [1.51]}, "height_over_the_clean_face's_outermost_heavy_atom_ang": 0.6, "binding_energy_eV": {"r²SCAN": 290.84, "HSE06": 290.88, "PBEsol": 290.81}, "shifts": [{"from": "free EtOH's C bonded to 3 H and C", "eV": {"r²SCAN": 0.11, "HSE06": 0.13, "PBEsol": 0.04}, "initial-state_part_in_r²SCAN_eV": 1.1, "final-state_part_in_r²SCAN_eV": -0.99}], "in_r²SCAN": {"bader_charge_without_and_with_the_hole_e": [0.0, -1.09], "species'_gain_of_bader_electrons_with_the_hole": 0.08, "correction_for_the_hole's_images_already_included_eV": 3.07}}, {"line": "Hf 4f7/2", "atom": "Hf4", "which_is": "surface Hf bonded to 3 O and 3 F, and to O of the species", "atoms_like_it_with_itself": 1, "bond_lengths_ang": {"O": [1.97, 2.04, 2.04], "F": [2.21, 2.22, 2.23], "species O": [2.2]}, "height_over_the_clean_face's_outermost_heavy_atom_ang": -2.7, "binding_energy_eV": {"r²SCAN": 22.56, "HSE06": 22.6, "PBEsol": 22.18}, "shifts": [{"from": "the substrate's own line", "eV": {"r²SCAN": 0.68, "HSE06": 0.71, "PBEsol": 0.63}, "initial-state_part_in_r²SCAN_eV": 0.46, "final-state_part_in_r²SCAN_eV": 0.22}], "in_r²SCAN": {"bader_charge_without_and_with_the_hole_e": [2.7, 2.87], "correction_for_the_hole's_images_already_included_eV": 2.46}}, {"line": "F 1s", "atom": "F5", "which_is": "surface F bonded to Hf", "atoms_like_it_with_itself": 1, "bond_lengths_ang": {"Hf": [1.98]}, "hydrogen_bonds": ["accepted from O, 1.65 Å from the H"], "height_over_the_clean_face's_outermost_heavy_atom_ang": -1.6, "binding_energy_eV": {"r²SCAN": 690.84, "HSE06": 690.79, "PBEsol": 690.82}, "in_r²SCAN": {"bader_charge_without_and_with_the_hole_e": [-0.76, 0.01], "correction_for_the_hole's_images_already_included_eV": 2.6}}], "agreement_of_the_functionals": {"shifts_whose_sign_they_agree_on": 4, "shifts_whose_sign_they_disagree_on": 0, "other_shifts_within_0.1_eV_of_zero_in_one_or_more": 1, "their_mean_span": "0.12 eV, or 12% of the shifts' mean size"}, "clean_face's_top_atoms'_binding_energies_in_r²SCAN_eV": ["F bonded to 2 Hf, 1.6 Å deep: 691.22", "Hf bonded to 5 O and F, 3.2 Å deep: 22.53", "O bonded to 3 Hf, 2.7 Å deep: 535.73", "F bonded to Hf, 0.0 Å deep: 690.53", "Hf bonded to 6 O and F, 3.5 Å deep: 22.35", "Hf bonded to 5 F and O, 1.8 Å deep: 23.44", "Hf bonded to 3 O and 4 F, 2.7 Å deep: 22.87", "Hf bonded to 4 O and 2 F, 3.4 Å deep: 22.77"], "structure": {"about": "In Å, with z along the outward normal. The atoms with lines are numbered, and the rest of the species and the slab's nearest atoms follow.", "cell_ang": [[11.045, 0.0, 0.0], [-0.301, 10.819, 0.0], [0.0, 0.0, 25.0]], "atoms": ["O1 0.00 0.00 0.00", "C2 0.07 0.86 1.17", "C3 1.43 1.50 1.29", "Hf4 -0.79 0.36 -2.02", "F5 1.87 -1.47 -0.93", "H 1.66 2.10 0.41", "H 2.21 0.74 1.42", "H 1.45 2.15 2.17", "H -0.17 0.23 2.04", "H -0.71 1.60 1.04", "H 0.77 -0.60 -0.05", "O -1.59 1.47 -3.43", "Hf 2.51 -1.12 -2.78", "O -0.91 -1.17 -3.37", "O 1.08 0.51 -2.81", "F -2.10 -1.30 -1.34", "F -0.16 2.37 -1.34", "F -2.51 1.41 -1.08", "F -1.09 4.00 0.64", "F 1.42 4.36 -1.01", "O 2.84 -3.45 -3.06", "O 4.52 -1.60 -2.63", "O -3.82 -0.10 -2.94", "Hf -3.46 2.03 -2.84", "Hf -2.83 -2.01 -3.20", "Hf -0.74 4.30 -1.21", "O 1.63 -1.69 -4.44"]}, "run_times": ["the ground state of a slab in VASP, in PBEsol and then r²SCAN and then HSE06, with its answer to a field (106 atoms): 2,700 s on 16 vCPUs (AMD EPYC).", "a core hole of a slab in VASP, in PBEsol and then r²SCAN and then HSE06, 5 runs (106 atoms): 1,214 to 2,235 s each on 16 vCPUs (AMD EPYC, Intel Xeon)."]}